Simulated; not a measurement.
{"guest": "Rh", "face": "Ir(111)", "about": "Rh in place of Ir, from the face inwards. That bears on whether it gathers at the face of a growing film of Ir, or is buried in it. The face was cut from the crystal with a = 3.86 Å.", "method": "Plane-wave PAW DFT in VASP 6.6.1, with its usual datasets at 450 eV. rev-vdW-DF2 made the structures, from the proposals of the learned potential PET-MAD. RPBE, BEEF-vdW and r²SCAN+rVV10 are single points on those, with all lengths scaled to each one's own lattice. The face is an ideal one, in a small cell with no other defect, and energies are electronic unless they say otherwise. The slab is Ir54, 11.1 Å thick with its lowest 18 atoms held, in a cell of 0.58 nm² by 24.6 Å. Its k-mesh is 3×3 for structures and 4×4 shifted for energies, which are extrapolated from a Gaussian smearing of 0.2 eV, and have a dipole correction. The slab's runs have no spin, and each state was tested for a magnet from one start in rev-vdW-DF2. Against rev-vdW-DF2's, lengths are +0.7% in RPBE, +0.6% in BEEF-vdW, -0.4% in r²SCAN+rVV10. The guest is counted from solid Rh, and the atom that it replaces from solid Ir.", "search": "One Ir atom was replaced in each of 3 of its planes. At each site, PET-MAD relaxed 32 starts up to 1.5 Å off the site, and DFT the lowest one or two that stayed within 2.4 Å of it and left the other atoms on theirs. Any structure in which whole planes of the film had slid was set aside, even if lower, since these values are for the unfaulted film. The guest may be lower between the atoms, on top of the face, or where a neighbour has filled the site, none of which is sought here, and nor is any barrier.", "known_errors": ["Our check against measurements, mostly quoted ones, had only lone atoms in pure metals, with no halogen and only two on a lattice site. It added the interstitials' zero-point energies. For the deepest H's energy against the enthalpy of solution in the bulk, in 14 cases (H), rev-vdW-DF2 was off by a mean 0.11 eV (24% of their mean size), and by 21% in the changes between them, which met our mark. The first figure is 42% in RPBE, 52% in BEEF-vdW and 23% in r²SCAN+rVV10. For the face's state against the deepest, beside the enthalpy of segregation, in 15 cases (C, S, Si and H), rev-vdW-DF2 was off by a mean 0.29 eV (23% of their mean size), and by 56% in the changes between them, which missed our mark. The first figure is 25% in RPBE, 25% in BEEF-vdW and 30% in r²SCAN+rVV10. Those on a lattice site were off by 0.70 eV (50%) and 0.75 eV (79%), against measurements that we had marked beforehand as weak.", "In random samples, the differences between a case's states and tops moved by a mean 0.01 eV (1% of their mean size) and at most 0.10 eV, in 174 cases, with two more k-points each way in rev-vdW-DF2. Lone atoms' formation energies then moved by a mean 0.01 eV (1% of their mean size) and at most 0.14 eV, in 171 cases. The Bader charges' grid wasn't tested.", "Our DFT code, a second code with its own datasets, differed on the energies between states and tops by a mean 0.02 eV (1% of their mean size) and at most 0.14 eV, in 122 cases, and in r²SCAN+rVV10 by a mean 0.02 eV (1% of their mean size) and at most 0.15 eV, in 122 cases. It didn't repeat the formation energies.", "On lattice sites, a larger slab moved those differences in rev-vdW-DF2 by a mean 0.11 eV (13% of their mean size) and at most 0.53 eV, in 18 cases, and the formation energies by a mean 0.09 eV (5% of their mean size) and at most 0.59 eV, in 20 cases.", "Between the atoms, a larger slab moved those differences in rev-vdW-DF2 by a mean 0.08 eV (4% of their mean size) and at most 0.37 eV, in 9 cases, and the formation energies by a mean 0.05 eV (4% of their mean size) and at most 0.20 eV, in 9 cases.", "With three times the starts, on the same potential, 1 of 119 states and 1 of 15 tops were new or over 0.05 eV lower."], "sites": [{"site_under_the_outermost_atoms_Å": 0.0, "the_guest_lies": "in the site", "formation_energy_eV": {"rev-vdW-DF2": -0.13, "RPBE": -0.13, "BEEF-vdW": -0.15, "r²SCAN+rVV10": -0.11, "range": "0.04 eV, 31% of their mean size", "signs": "agree"}, "energy_over_that_at_4.4_Å_eV": {"rev-vdW-DF2": -0.04, "RPBE": -0.05, "BEEF-vdW": -0.07, "r²SCAN+rVV10": -0.02, "range": "0.05 eV, of values near zero", "signs": "too near zero to tell"}, "in_rev-vdW-DF2": {"move_off_the_site_Å": 0.02, "height_over_the_clean_face's_outermost_atoms_Å": 0.02, "nearest_neighbours_Å": {"Ir": [2.7, 2.7, 2.7, 2.74, 2.74, 2.75, 2.75, 2.75, 2.75]}, "bader_charge_e": 0.06, "largest_move_of_a_film_atom_Å": 0.02, "it_and_its_neighbours_Å": "Rh 0.00 0.00 0.02; Ir 1.36 0.79 -2.17; Ir 0.00 -1.57 -2.18; Ir -1.36 0.78 -2.17; Ir 1.37 -2.38 -0.01; Ir -1.37 -2.38 -0.01; Ir 2.75 0.00 -0.01; Ir -2.75 0.00 -0.01; Ir 1.37 2.38 -0.01; Ir -1.37 2.38 -0.01"}}, {"site_under_the_outermost_atoms_Å": 2.2, "the_guest_lies": "in the site", "formation_energy_eV": {"rev-vdW-DF2": -0.13, "RPBE": -0.12, "BEEF-vdW": -0.11, "r²SCAN+rVV10": -0.14, "range": "0.03 eV, 24% of their mean size", "signs": "agree"}, "energy_over_that_at_4.4_Å_eV": {"rev-vdW-DF2": -0.04, "RPBE": -0.04, "BEEF-vdW": -0.04, "r²SCAN+rVV10": -0.04, "range": "0.00 eV, of values near zero", "signs": "agree"}, "in_rev-vdW-DF2": {"move_off_the_site_Å": 0.01, "height_over_the_clean_face's_outermost_atoms_Å": -2.19, "nearest_neighbours_Å": {"Ir": [2.7, 2.7, 2.7, 2.71, 2.71, 2.71, 2.73, 2.73, 2.73, 2.73, 2.73, 2.73]}, "bader_charge_e": 0.15, "largest_move_of_a_film_atom_Å": 0.01, "it_and_its_neighbours_Å": "Rh 0.00 0.00 -2.19; Ir 0.00 1.58 -0.01; Ir -1.36 -0.79 -0.01; Ir 1.37 -0.79 -0.01; Ir -1.37 0.79 -4.40; Ir 1.37 0.79 -4.40; Ir 0.00 -1.58 -4.40; Ir 1.37 -2.37 -2.18; Ir -2.73 0.00 -2.18; Ir -1.37 -2.37 -2.18; Ir 2.73 0.00 -2.18; Ir 1.37 2.37 -2.18; Ir -1.37 2.37 -2.18"}}, {"site_under_the_outermost_atoms_Å": 4.4, "the_guest_lies": "in the site", "formation_energy_eV": {"rev-vdW-DF2": -0.09, "RPBE": -0.08, "BEEF-vdW": -0.07, "r²SCAN+rVV10": -0.09, "range": "0.02 eV, of values near zero", "signs": "agree"}, "in_rev-vdW-DF2": {"move_off_the_site_Å": 0.01, "height_over_the_clean_face's_outermost_atoms_Å": -4.4, "nearest_neighbours_Å": {"Ir": [2.72, 2.72, 2.72, 2.73, 2.73, 2.73, 2.73, 2.73, 2.73, 2.73, 2.73, 2.73]}, "bader_charge_e": 0.1, "largest_move_of_a_film_atom_Å": 0.01, "it_and_its_neighbours_Å": "Rh 0.00 0.00 -4.40; Ir 1.36 -0.79 -2.19; Ir 0.00 1.57 -2.19; Ir -1.36 -0.79 -2.18; Ir -1.36 0.79 -6.63; Ir 1.37 0.79 -6.63; Ir 0.00 -1.58 -6.63; Ir 2.73 0.00 -4.40; Ir -1.37 -2.37 -4.40; Ir -1.37 2.37 -4.40; Ir 1.37 2.37 -4.40; Ir 1.37 -2.37 -4.40; Ir -2.73 0.00 -4.40"}}], "run_times": ["rev-vdW-DF2 single points on a crystal at several volumes in VASP, 2 runs (1 atoms): 359 to 361 s each on 16 vCPUs (AMD EPYC).", "RPBE single points on a crystal at several volumes in VASP, 2 runs (1 atoms): 28 to 35 s each on 16 vCPUs (AMD EPYC, Intel Xeon).", "BEEF-vdW single points on a crystal at several volumes in VASP, 2 runs (1 atoms): 226 to 242 s each on 16 vCPUs (Intel Xeon).", "r²SCAN+rVV10 single points on a crystal at several volumes in VASP, 2 runs (1 atoms): 80 to 82 s each on 16 vCPUs (AMD EPYC).", "a search with the learned potential PET-MAD, 4 runs (54 atoms): 47 to 62 s each on 16 vCPUs (AMD EPYC).", "rev-vdW-DF2 relaxation of a slab in VASP, with the learned potential PET-MAD choosing the steps, 5 runs (54 atoms): 691 to 1,068 s each on 16 vCPUs (AMD EPYC, Intel Xeon).", "rev-vdW-DF2 single point on a slab in VASP, with Bader's charges by critic2, 4 runs (54 atoms): 440 to 577 s each on 16 vCPUs (AMD EPYC, Intel Xeon).", "RPBE, BEEF-vdW and r²SCAN+rVV10 single points on a slab in VASP, 4 runs (54 atoms): 1,591 to 1,988 s each on 16 vCPUs (AMD EPYC).", "rev-vdW-DF2 test for spin in VASP, 4 runs (54 atoms): 1,408 to 5,719 s each on 16 vCPUs (AMD EPYC, Intel Xeon)."]}